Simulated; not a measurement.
{"formula": "C28H32Br2CuN8O2", "space_group": "P-1", "property": "band gap", "method": {"name": "HSE06, without phonons or spin–orbit coupling", "program": "dft", "known_error": "In our tests on nine magnetic oxides of copper, HSE06's gap was always wider than the measured one, by 1.4 eV on average."}, "notes": ["Excitations within a partly filled d shell can absorb light far below this gap.", "Coordinates of k are in the reciprocal axes of the conventional cell.", "The remaining notes are on the crystal's structure and ground state.", "r²SCAN+rVV10 can choose the wrong magnetic order, or give one to a crystal that really has none."], "caution": "The crystal's structure or ground state is in some doubt; see the notes after the results.", "structure": {"cell": {"a": 8.487, "b": 8.713, "c": 10.769, "alpha": 74.49, "beta": 68.17, "gamma": 81.01}, "sites": [["N", "2i", 0.0856, 0.9722, 0.8041], ["N", "2i", 0.1112, 0.7879, 0.0569], ["N", "2i", 0.2682, 0.9024, 0.6182], ["N", "2i", 0.2901, 0.6034, 0.1218], ["H", "2i", 0.0537, 0.3689, 0.9508], ["H", "2i", 0.079, 0.874, 0.2951], ["H", "2i", 0.0906, 0.3761, 0.6442], ["H", "2i", 0.1536, 0.0373, 0.4723], ["H", "2i", 0.1752, 0.396, 0.1328], ["H", "2i", 0.1809, 0.5941, 0.7037], ["H", "2i", 0.2015, 0.345, 0.4037], ["H", "2i", 0.3045, 0.8135, 0.8107], ["H", "2i", 0.2948, 0.1306, 0.0185], ["H", "2i", 0.3227, 0.8503, 0.0932], ["H", "2i", 0.3636, 0.0635, 0.8894], ["H", "2i", 0.4472, 0.4086, 0.1703], ["H", "2i", 0.4716, 0.9023, 0.4361], ["H", "2i", 0.4638, 0.4021, 0.8791], ["H", "2i", 0.5075, 0.7426, 0.2853], ["H", "2i", 0.4992, 0.7734, 0.5855], ["Cu", "1a", 0, 0, 0], ["C", "2i", 0.0346, 0.0481, 0.6942], ["C", "2i", 0.0597, 0.6411, 0.0683], ["C", "2i", 0.1466, 1.0051, 0.5781], ["C", "2i", 0.1701, 0.5248, 0.1095], ["C", "2i", 0.1808, 0.4572, 0.565], ["C", "2i", 0.2266, 0.8847, 0.7542], ["C", "2i", 0.2327, 0.5796, 0.5986], ["C", "2i", 0.2502, 0.7611, 0.0898], ["C", "2i", 0.2438, 0.4391, 0.4304], ["C", "2i", 0.3504, 0.6834, 0.4981], ["C", "2i", 0.3617, 0.5423, 0.3292], ["C", "2i", 0.409, 0.8173, 0.5312], ["C", "2i", 0.4152, 0.6629, 0.3641], ["C", "2i", 0.4222, 0.5321, 0.1811], ["O", "2i", 0.2689, 0.13, 0.9372], ["Br", "2i", 0.3843, 0.1045, 0.1986]], "relaxed_in": "r²SCAN+rVV10", "starting_structure": "a measured one from the Crystallography Open Database"}, "values": {"band_gap_eV": 3.98, "gap_type": "direct", "valence_top_at": "zone-boundary point k = (0.5, 0.5, 0)", "conduction_bottom_at": "zone-boundary point k = (0.5, 0.5, 0)", "least_direct_gap_eV": 3.98, "sizes_of_the_largest_moments_within_atomic_spheres_μB": {"Cu": 0.75}}, "ground_state": {"method": "r²SCAN+rVV10", "program": "dft", "energy_above_hull_meV_per_atom": 187, "band_gap_eV": 2.08, "magnetic_order": "ferromagnetic", "kind_of_order_is_decided_in_this_method": false}, "notes_on_the_results": {"notes": ["Both edges belong to the minority spin.", "The conduction bands are as low at Γ, to within 0.01 eV.", "The remaining notes are on the crystal's structure and ground state.", "The magnetic order is undecided, since the lowest states are too close to rank with confidence. The spins lie 8.5 Å or more apart and hardly couple, so they would be paramagnetic at all but the lowest temperatures."]}, "run_times": {"this_property": ["HSE06 single point with band energies (73 atoms, 12 k-points, bands at 7 k-points, spin-polarised): 2.3 min on 32 vCPUs (AMD EPYC)."]}}